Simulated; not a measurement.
{"property": "XPS core-level shifts at a defect", "host": "zinc-blende InP", "formula": "InP", "space_group": "F-43m", "defect": "an interstitial P", "symbol": "P_i(-1)", "charge": -1, "series": ["Core-level shifts of the host's atoms around native defects in zinc-blende InP"], "method": "Every value is calculated by DFT, and not measured, in the plane-wave PAW program VASP 6.6.1. The cell has 216 sites, on a lattice from r²SCAN in our DFT code, with one mean-value k-point, a cutoff of 320 eV and the PAW files In and P_GW. The In that gets a hole has In_d instead, whose d shell is in the valence, both with the hole and without, but not in the relaxation or the table of atoms. The start is the lowest state of this charge in an earlier search of many sites, shapes and spins, in r²SCAN and HSE06. Its relaxation is in the meta-GGA r²SCAN, as a closed shell. That state's bonds, charges and core levels are used to choose at most three atoms, within 5.5 Å of the defect. On that structure, r²SCAN, the screened hybrid HSE06 and the GGA PBEsol give each one's binding energy as the difference of two total energies (ΔSCF), without and with a whole core hole. Its electron leaves the cell, the valence electrons relax, and the atoms and the other core electrons are held. The hole has no spin, and there is no spin–orbit coupling. Such an energy holds a constant of the PAW file, so only its shift is given, from a reference in the same supercell. Our own code aligns each cell with the perfect one by its far atoms' core levels, and takes out the potential of a charged defect's images, as Kumagai and Oba's point charges (Phys. Rev. B 89, 195205) in the crystal's calculated static permittivity. Bader charges are from critic2, with the smooth valence density summed in the whole density's basins, so they can differ from all-electron ones. The warm-ups start from neutral atoms' density, which in a charged cell draws a harmless warning from VASP's mixer (BRMIX).", "definitions": "A positive shift is to a higher binding energy. It's that between two peaks of one sample, with one Fermi level, in the limit of few defects. A defect that moves the Fermi level also moves all the peaks together, which isn't counted. A charged defect's own potential is counted, with no screening by free carriers or by a nearby defect of the other sign. The initial-state part is from the Kohn–Sham core level in the ground state, and the screening part is the rest, which is negative where the electrons screen the hole better than at the reference. The final state is the one that an SCF with a closed shell reached, and there are no satellites, widths or intensities. Few atoms lie beside a dilute defect, so a shift doesn't show that its peak could be seen. A small v is a vacancy.", "lab_check": "This method missed its lab check, whose mark was a mean miss of 25%. On 36 shifts of a host's atom with one or two known bonds changed, r²SCAN's mean miss was 0.63 eV, or 56% of the measured shifts' mean size (59% in HSE06 and 52% in PBEsol). Of the 34 that were measured at 0.3 eV or more, it gave 33 the right sign and 1 almost no shift, but it gave the smaller shift of Si–H in silicon the wrong sign. All are lines of O, C, Si, Ge or As, so no metal's line was checked, and none was measured at a lone defect in a bulk crystal. They are of the same bond at a surface, at an interface or in a film, where its strain, screening and charge differ. Our shift was too large in 13 of the 14 where our defect was charged (mostly O–H), and too small in 15 of the 22 where it was neutral. On 6 shifts between two forms of a guest, mostly in heavily doped or implanted samples, r²SCAN's mean miss was 2.55 eV (89%), with every sign right. Most of that miss is from two shifts in SiO₂ between forms of opposite charge, which it made about 2.5 times too large.", "known_error": "In our tests in r²SCAN, a cell about twice as large moved 35 shifts at 16 charged defects by a mean 0.02 eV (1.5% of their mean size) and at most 0.08, and 12 shifts at 6 neutral ones by a mean 0.04 eV (6%) and at most 0.15, at a deep defect in silicon. A cutoff of 600 eV with harder PAW files for the light elements moved 20 shifts by a mean 0.01 eV (0.7%). Like atoms' core levels in the perfect cells differ by up to 0.04 eV, and mostly by under 0.01, so a shift of under 0.1 eV means little. Searching 47 defects again, with three times the random moves, found a state that was over 0.1 eV lower at 5 of their 154 stable charges (3%), all in oxides.", "notes": ["With one k-point, atoms that should be alike beside a deep defect in silicon can differ in their places and shifts, and the most shifted of them is the one given. This host's narrow gap probably gives it the same error.", "In our tests on a few gas molecules, the frozen core of this PAW file for P made P 2p shifts about 8% larger than all-electron ΔSCF's in PySCF."], "lines": [{"line": "P 2p", "atom": "P1", "which": "part of the defect itself, on no site of P's own or sharing one", "neighbours_in_r²SCAN": "1 P at 2.18 Å and 2 In at 2.46 to 2.50 Å", "Bader_charge_in_r²SCAN_e": -0.61, "against": "the line of P in the perfect crystal", "shift_eV": {"r²SCAN": -1.06, "HSE06": -1.13, "PBEsol": -0.98}, "agreement_between_methods": "The three methods agree on the sign. They span 0.15 eV, or 14% of their mean size.", "parts_in_r²SCAN_eV": {"initial_state": -1.11, "screening": 0.05}, "alignment_and_images_included_in_r²SCAN_eV": -0.13, "reference_sites_in_r²SCAN": [{"neighbours": "4 In at 2.56 Å", "Bader_charge_e": -0.82}]}, {"line": "In 3d", "atom": "In4", "which": "of the In at and around the defect, the one with the largest initial-state shift, which is on or near a site of its own, 2.5 Å from the nearest part of the defect", "neighbours_in_r²SCAN": "4 P at 2.46 to 2.59 Å", "Bader_charge_in_r²SCAN_e": 0.78, "against": "the line of In in the perfect crystal", "shift_eV": {"r²SCAN": -0.6, "HSE06": -0.6, "PBEsol": -0.56}, "agreement_between_methods": "The three methods agree on the sign. They span 0.04 eV, or 7% of their mean size.", "parts_in_r²SCAN_eV": {"initial_state": -0.5, "screening": -0.1}, "alignment_and_images_included_in_r²SCAN_eV": -0.13, "reference_sites_in_r²SCAN": [{"neighbours": "4 P at 2.56 Å", "Bader_charge_e": 0.82}]}], "structure_in_r²SCAN": {"shape": "One P lies between the sites, with 1 P at 2.18 Å and 2 In at 2.46 to 2.50 Å. One P lies between the sites, with 1 P at 2.18 Å and 2 In at 2.46 to 2.50 Å. A 4-fold site of P is empty, 1.21 Å from the P and 1.22 Å from the P. Those two atoms are 2.18 Å apart.", "largest_force_eV_per_Å": 0.03, "triplet_above_the_closed_shell_at_this_structure_and_k_point_eV": 0.9, "primitive_cell_Å": ["2.9534 -2.9534 0.0000", "-2.9534 0.0000 -2.9533", "2.9534 2.9534 0.0000"], "supercell_matrix": [[-3, -6, -3], [-3, 0, 3], [-3, 0, -3]], "nearest_image_Å": 17.7}, "run_times": ["r²SCAN relaxation in VASP, with core levels and a triplet's single point (217 atoms): 1,459 s on 16 vCPUs (AMD EPYC).", "r²SCAN relaxation of the perfect cell in VASP, with core levels (216 atoms): 286 s on 16 vCPUs (Intel Xeon).", "r²SCAN single point in VASP, and its Bader charges in critic2, 2 runs (216 to 217 atoms): 446 to 503 s each on 16 vCPUs (AMD EPYC).", "r²SCAN single points without a core hole and with each, in VASP, from a semilocal warm-up, 4 runs (216 to 217 atoms): 763 to 1,146 s each on 16 vCPUs (AMD EPYC, Intel Xeon).", "HSE06 single point without a core hole, in VASP, from a semilocal warm-up, 4 runs (216 to 217 atoms): 1,591 to 2,700 s each on 16 vCPUs (AMD EPYC).", "HSE06 single point with a core hole, in VASP, from a semilocal warm-up, 4 runs (216 to 217 atoms): 2,191 to 2,850 s each on 16 vCPUs (AMD EPYC).", "PBEsol single points without a core hole and with each, in VASP, from a semilocal warm-up, 4 runs (216 to 217 atoms): 291 to 674 s each on 16 vCPUs (AMD EPYC, Intel Xeon).", "PBEsol single point without a core hole, in VASP, from a semilocal warm-up (216 atoms): 126 s on 16 vCPUs (Intel Xeon)."]}